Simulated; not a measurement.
{"formula": "GdFe4P12", "space_group": "Im-3", "property": "magnetic ground state among collinear orders", "method": {"name": "r²SCAN", "program": "dft", "known_error": "On compounds whose moments are Gd's in our tests, it told rightly whether a magnet has a net moment or is an antiferromagnet in 74 of 88, and gave a net moment to 14 of the 68 antiferromagnets. Its competing phases and elements may have used one too. Put on one zero, their energies agreed within 0.13 meV per atom in nine of ten, but about one magnetic run in fifty ended in another state."}, "notes": ["The moments are spins alone, and a site's is that within a sphere whose radius is about 0.4 of its atom's shortest bond.", "The polarisation is averaged over about 0.1 eV.", "r²SCAN puts the magnetic metals Cr, Fe and Co too low in energy beside many of their compounds, so one that has been made can seem unstable, most of all where that element is among its competing phases.", "In our tests r²SCAN made most magnetic metals' net moments too large, a few by over half. A weak moment can be several times too large, and even a large one may not be real."], "caution": "Some of these results are doubtful; see the notes after them.", "values": {"magnetic_order": "ferromagnetic", "kind_of_order_is_decided_in_this_method": true, "net_moment_μB_per_formula_unit": 6.29, "magnetisation_T": 0.31, "site_moments_μB": {"Gd": 7.01, "Fe": -0.17}, "spin_polarisation_at_fermi_level_percent": 72, "list_of_orders": [{"order": "parallel spins", "energy_meV_per_magnetic_atom": 0}, {"order": "spins opposed in all of the Gd–Gd pairs at 6.72 Å", "energy_meV_per_magnetic_atom": 12.8}, {"order": "spins opposed in 3/4 of the Gd–Gd pairs at 6.72 Å", "energy_meV_per_magnetic_atom": 14.8}, {"order": "spins opposed in half of the Gd–Gd pairs at 6.72 Å", "energy_meV_per_magnetic_atom": 15.3}]}, "structure": {"cell": {"a": 7.765}, "sites": [["Gd", "2a", 0, 0, 0], ["Fe", "8c", 0.25, 0.25, 0.25], ["P", "24g", 0, 0.1501, 0.3522]], "relaxed_in": "r²SCAN", "starting_structure": "a measured one from the Crystallography Open Database"}, "measured": ["The measured magnetic order of its Gd atoms is ferromagnetic, at low temperature (Jeitschko et al., Zeitschrift für anorganische und allgemeine Chemie, 2000).", "A real order can be non-collinear, or repeat over a longer distance than any of the few arrangements that are calculated."], "ground_state": {"method": "r²SCAN", "program": "dft", "energy_above_hull_meV_per_atom": 16}, "notes_on_the_results": {"notes": ["By their coarse meshes of k-points, the list's energies can be several meV off.", "This is the lowest state found from nine collinear starts. The list's distances and energies, per Gd, are from rougher runs with fewer k-points, on the structure relaxed from parallel spins. With the two compared states relaxed and with the full k-points, the best other state lies 16.1 meV per Gd higher."]}}